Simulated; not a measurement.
{"property": "formation energy and charge levels of a defect in a 2D semiconductor or insulator", "host": "monolayer SnS (puckered)", "formula": "SnS", "defect": "Cl on a site of S", "symbol": "Cl_S", "series": ["Atoms on a site of S, in monolayer SnS, with what is put in changing", "Monolayers with Cl on the site of an anion, with the host changing"], "method": "Plane-wave PAW DFT in our DFT code, on a free-standing monolayer that repeats only in its plane, with no symmetry and no vibrations. r²SCAN+rVV10 made 77 rough relaxations in a cell of 48 sites at one k-point, from different sites, remade bonds, random moves and net spins, and from the lowest neutral shapes among 120 relaxations in the learned potential PET-MAD and in another. r²SCAN+rVV10 relaxed the lowest few at each charge in the main cell of 100 sites at Γ, and HSE06, which has no dispersion here, relaxed the lowest few of those, and each charge's shape at the next. r²SCAN+rVV10 also tried HSE06's lowest. rev-vdW-DF2 relaxed only r²SCAN+rVV10's lowest, or failing that HSE06's. Each of these three functionals has its own lattice, which is held. Forces were brought under 0.025 eV/Å. The charges from −2 to +2 were tried. The screened hybrid is a single point on HSE06's structure. It is r²SCAN with a share of exact exchange that follows the sheet's calculated screening, from 10% at short range to 100% at long range. Spin–orbit coupling is only in the values that name it, which are single points with any moment along the normal. Each listed charge's lowest state in the main cell was tested by our DFT code's search for lower electronic states. A charged cell is corrected to a lone defect by our own form of the dielectric-slab correction (after Komsa and others, Phys. Rev. X 4, 031044), with r²SCAN+rVV10's static polarisabilities and the far atoms' potentials.", "lab_check_and_known_error": "This kind missed its lab check for levels, sites and ionisation energies, and passed it for the type of doping. The levels were measured by tunnelling in Mo and W dichalcogenides on substrates, while these sheets are free, and are themselves uncertain by 0.1 to 0.35 eV. With spin–orbit shifts added, HSE06's one-electron levels missed 21 measured depths by 0.30 eV on average (14% of the gap, against a mark of 10%), mostly by being shallower, and ordered 87% of clearly different pairs rightly. Its charge transition levels missed 12 by 0.29 eV (15%), the screened hybrid's by 0.27 (14%), and both ordered only 55% rightly. HSE06 had the measured type of doping in 24 of 26 cases, and the site, shape or spin in 10 of 14, some of them measured on thicker crystals, and two hosts' ionisation energies missed by 3% on average. Before doubtful measurements were set aside those were 25 of 29, 10 of 15 and, for three hosts, 6%. No formation energy was checked against a measurement. In r²SCAN+rVV10, and mostly in Mo and W dichalcogenides, a cell about twice as large moved formation energies and levels by 0.02 eV on average (under 1% of the mean energy or gap), though a shallow carrier's can move by 0.2. In that functional VASP repeated 49 formation energies to 0.02 eV on average (0.7% of their mean size), and 99 levels to under 0.01 eV (0.3% of the gap). In 59 cases from across this kind, a search with three times the starts found an HSE06 state that was over 0.1 eV lower (4% of a typical gap) at 10 of 195 charges, by up to 0.85 eV, though at none in a Mo or W dichalcogenide.", "definitions": "A defect counts as named while its guests stay near their sites and no other atom leaves its own by most of a bond. Other defects of the same atoms, such as swaps, weren't searched in full. Charge transition levels are thermodynamic, between the lowest shapes and spins found at each charge, and include the weakly screened energy of charging a sheet in vacuum. Of the band gaps, only the screened hybrid's and G₀W₀'s have that energy too, so a level just beyond another method's edge (a negative depth) can be inside a free sheet's gap. The screened hybrid's depths can be a few tenths of an eV too large, as its gap is mostly wider than G₀W₀'s and lacks spin–orbit coupling. A substrate or a dielectric would narrow the gap, and make donors and acceptors shallower. A carrier spreads over the cell if its mean weight on the outer half of the atoms is over 60% of that on all. A charge that is only such a carrier isn't counted, and a method that doesn't hold a charge has no value for its levels. A defect that is positive at mid-gap acts as a donor, and one that is negative as an acceptor, while a neutral one may still be a deep trap. There two charges are given where a level lies within 0.1 eV, and a neutral defect's spread carrier counts as given up. The screening length is 2π times the in-plane polarisability. One-electron levels are Kohn–Sham eigenvalues above that method's valence band, aligned by the far atoms with no charge correction. They're among the ten bands on either side of the last filled one, less those that spread over the cell. Without spin or spin–orbit coupling each holds two electrons. HSE06's solid reservoirs have r²SCAN+rVV10's cells, which are scaled to its own minimum unless they hold layers, chains or molecules. In a limit that is rich in one of the host's elements, the monolayer sets the other's, and no further compound is considered. A method in which the monolayer is unstable against its elements has no such limits. Heights count from the bent sheet, and nearest atoms are in Å from the defect's middle, with z along the normal. Moments are Hirshfeld's. A small v is a vacancy.", "notes": ["Cl_S(0) is counted, in r²SCAN+rVV10 and the runs that start from it, with another shape. There: One Cl lies on a site of S, with 1 Sn at 2.61 Å. From it, that site's other neighbours are 2 Sn at 3.02 Å.", "Cl_S(-2) bends or strains the whole cell, so its energy depends on the cell's size.", "Cl_S(-2) fits the model of its charge poorly, so its correction is less sure.", "At the charge +2, r²SCAN+rVV10 didn't hold a further hole at the defect.", "In the screened hybrid the charge -2 isn't listed as stable, since it's the lowest only at Fermi levels where the perfect sheet itself traps carriers, or within 0.05 eV of those."], "host_values": {"lattice_constants_Å": {"HSE06": [3.965, 4.439], "r²SCAN+rVV10": [3.959, 4.353], "rev-vdW-DF2": [4.053, 4.243]}, "bonds_in_HSE06_Å": {"Sn–S": [2.57, 2.66]}, "band_gap_eV": {"HSE06": 2.23, "screened hybrid": 3.08, "r²SCAN+rVV10": 1.87, "rev-vdW-DF2": 1.51, "r²SCAN+rVV10 with spin–orbit coupling": 1.79, "G₀W₀ from r²SCAN, on HSE06's structure": 3.07}, "valence_band_from_the_vacuum_eV": {"HSE06": -5.21, "screened hybrid": -5.67, "r²SCAN+rVV10": -4.95, "rev-vdW-DF2": -4.79, "r²SCAN+rVV10 with spin–orbit coupling": -4.96}, "static_screening_length_in_r²SCAN+rVV10_Å": 79.6, "carriers_trapped_by_the_perfect_sheet": {"about": "In the same cells and methods, the sheet with no defect was searched for a pair of holes or of electrons that traps itself, from joined atoms and broken bonds, and in HSE06 for a single carrier, from a few distortions. A positive depth means that they are lower trapped than in the band, and a negative one that the state is metastable. No barrier to trapping was calculated, and none of this was checked against a measurement.", "states": [{"carriers": "an electron", "structure_in_HSE06": "Of the host's atoms, these have drawn together: S–Sn from 3.37 to 2.67 Å. Of the host's atoms, these have drawn apart: S–Sn from 2.66 to 3.12 Å, S–Sn from 2.66 to 3.15 Å and S–Sn from 2.66 to 3.26 Å. The sheet bends by 0.3 Å across the cell. The largest moment is 0.31 μB, on Sn.", "transition": "(0/-1)", "below_the_conduction_band_eV": {"HSE06": -0.44, "screened hybrid": -0.01}}, {"carriers": "two electrons", "structure_in_HSE06": "Of the host's atoms, these have drawn together: S–Sn from 3.37 to 2.61 Å, S–Sn from 3.37 to 2.69 Å, S–Sn from 3.37 to 2.75 Å and Sn–Sn from 4.16 to 3.01 Å. Of the host's atoms, these have drawn apart: S–Sn from 2.66 to 3.18 Å, S–Sn from 2.66 to 3.24 Å and S–Sn from 2.66 to 3.52 Å. The sheet bends by 0.4 Å across the cell.", "transition": "(0/-2)", "below_the_conduction_band_eV": {"HSE06": -0.16, "screened hybrid": 0.28, "r²SCAN+rVV10": -0.3}}, {"carriers": "a hole", "structure_in_HSE06": "No bond is made or broken. The sheet bends by 0.2 Å across the cell. The largest moment is 0.32 μB, on Sn.", "transition": "(+1/0)", "above_the_valence_band_eV": {"HSE06": -0.15, "screened hybrid": 0.23}}, {"carriers": "two holes", "structure_in_HSE06": "Of the host's atoms, these have drawn together: S–Sn from 3.37 to 2.60 Å (×2). Of the host's atoms, these have drawn apart: S–Sn from 2.66 to 3.47 Å (×2). The sheet bends by 0.5 Å across the cell.", "transition": "(+2/0)", "above_the_valence_band_eV": {"HSE06": -0.08, "screened hybrid": 0.26, "r²SCAN+rVV10": -0.36}}]}, "formation_energy_eV_per_formula_unit": {"HSE06": -0.82, "r²SCAN+rVV10": -0.77, "rev-vdW-DF2": -0.83}}, "formation_energy_when_neutral_eV": {"caution": "Some of these results are doubtful; see the notes after them.", "from Cl₂ gas and α-S": {"HSE06": 0.62, "r²SCAN+rVV10": 0.41, "rev-vdW-DF2": 0.2}, "on the two limits": "They are lower bounds, since a guest's own compounds with the host's elements may form first, which can raise them by several eV.", "Sn-rich, with Cl from Cl₂ gas": {"HSE06": -0.2, "r²SCAN+rVV10": -0.36, "rev-vdW-DF2": -0.63}, "S-rich, with Cl from Cl₂ gas": {"HSE06": 0.62, "r²SCAN+rVV10": 0.41, "rev-vdW-DF2": 0.2}, "notes_on_the_results": {"caution": ["The defect overlaps its images, so this value depends on the cell's size. In r²SCAN+rVV10 it moves by +0.23 eV from Γ to the zone's boundary. In r²SCAN+rVV10 and rev-vdW-DF2 a carrier spreads over the cell, unlike in HSE06. At the charge 0, r²SCAN+rVV10 has another shape or spin than HSE06, and rev-vdW-DF2 starts from that."]}}, "charge_with_the_Fermi_level_at_mid_gap": {"HSE06": "+1", "screened hybrid": "+1", "r²SCAN+rVV10": "+1", "rev-vdW-DF2": "+1"}, "charges_stable_within_the_gap": {"HSE06": [1, -1], "screened hybrid": [1, 0, -1]}, "charge_transition_levels": [{"transition": "(+1/0)", "caution": "Some of these results are doubtful; see the notes after them.", "from_the_vacuum_eV": {"HSE06": -3.38, "screened hybrid": -3.44, "r²SCAN+rVV10": -3.42, "rev-vdW-DF2": -3.52, "r²SCAN+rVV10 with spin–orbit coupling": -3.46}, "above_the_valence_band_eV": {"HSE06": 1.83, "screened hybrid": 2.23, "r²SCAN+rVV10": 1.53, "rev-vdW-DF2": 1.27, "r²SCAN+rVV10 with spin–orbit coupling": 1.5}, "below_the_conduction_band_eV": {"HSE06": 0.4, "screened hybrid": 0.85, "r²SCAN+rVV10": 0.34, "rev-vdW-DF2": 0.23, "r²SCAN+rVV10 with spin–orbit coupling": 0.29}, "notes_on_the_results": {"caution": ["The defect overlaps its images, so this value depends on the cell's size. In r²SCAN+rVV10 it moves by +0.23 eV from Γ to the zone's boundary. In r²SCAN+rVV10, rev-vdW-DF2 and r²SCAN+rVV10 with spin–orbit coupling a carrier spreads over the cell, unlike in HSE06. At the charge 0, r²SCAN+rVV10 has another shape or spin than HSE06, and rev-vdW-DF2 starts from that. In HSE06 the charge 0 is never the lowest (negative U)."]}}, {"transition": "(0/-1)", "caution": "Some of these results are doubtful; see the notes after them.", "from_the_vacuum_eV": {"HSE06": -3.38, "screened hybrid": -3.42, "r²SCAN+rVV10": -3.34, "rev-vdW-DF2": -3.14, "r²SCAN+rVV10 with spin–orbit coupling": -3.35}, "above_the_valence_band_eV": {"HSE06": 1.83, "screened hybrid": 2.25, "r²SCAN+rVV10": 1.62, "rev-vdW-DF2": 1.65, "r²SCAN+rVV10 with spin–orbit coupling": 1.61}, "below_the_conduction_band_eV": {"HSE06": 0.4, "screened hybrid": 0.83, "r²SCAN+rVV10": 0.25, "rev-vdW-DF2": -0.14, "r²SCAN+rVV10 with spin–orbit coupling": 0.17}, "notes_on_the_results": {"caution": ["The defect overlaps its images, so this value depends on the cell's size. In r²SCAN+rVV10 it moves by -0.21 eV from Γ to the zone's boundary. In r²SCAN+rVV10, rev-vdW-DF2 and r²SCAN+rVV10 with spin–orbit coupling a carrier spreads over the cell, unlike in HSE06. At the charge 0, r²SCAN+rVV10 has another shape or spin than HSE06, and rev-vdW-DF2 starts from that. In HSE06 the charge 0 is never the lowest (negative U)."]}}, {"transition": "(-1/-2)", "from_the_vacuum_eV": {"HSE06": -2.56, "screened hybrid": -2.64, "r²SCAN+rVV10": -2.58, "r²SCAN+rVV10 with spin–orbit coupling": -2.61}, "above_the_valence_band_eV": {"HSE06": 2.65, "screened hybrid": 3.03, "r²SCAN+rVV10": 2.37, "r²SCAN+rVV10 with spin–orbit coupling": 2.35}, "below_the_conduction_band_eV": {"HSE06": -0.42, "screened hybrid": 0.05, "r²SCAN+rVV10": -0.5, "r²SCAN+rVV10 with spin–orbit coupling": -0.57}, "notes_on_the_results": {"caution": ["In HSE06 and the screened hybrid the perfect sheet's own level for trapped electrons is deeper than this one or within 0.2 eV of it, so in this step the defect holds them little better, if at all."]}}, {"transition": "(+1/-1)", "from_the_vacuum_eV": {"HSE06": -3.38, "screened hybrid": -3.43, "r²SCAN+rVV10": -3.38, "rev-vdW-DF2": -3.33, "r²SCAN+rVV10 with spin–orbit coupling": -3.4}, "above_the_valence_band_eV": {"HSE06": 1.83, "screened hybrid": 2.24, "r²SCAN+rVV10": 1.57, "rev-vdW-DF2": 1.46, "r²SCAN+rVV10 with spin–orbit coupling": 1.56}, "below_the_conduction_band_eV": {"HSE06": 0.4, "screened hybrid": 0.84, "r²SCAN+rVV10": 0.3, "rev-vdW-DF2": 0.05, "r²SCAN+rVV10 with spin–orbit coupling": 0.23}}], "agreement_of_the_methods": "HSE06, r²SCAN+rVV10 and rev-vdW-DF2 agree on the sign of the formation energy from the elements, and span 0.42 eV, or 68% of the largest. HSE06, screened hybrid, r²SCAN+rVV10 and rev-vdW-DF2 agree on its charge at mid-gap. From the vacuum, the 4 functionals' (+1/0) levels span 0.14 eV, or 6% of HSE06's gap. From the vacuum, the 4 functionals' (0/-1) levels span 0.28 eV, or 13% of HSE06's gap. From the vacuum, the 3 functionals' (-1/-2) levels span 0.08 eV, or 4% of HSE06's gap. From the vacuum, the 4 functionals' (+1/-1) levels span 0.10 eV, or 4% of HSE06's gap.", "states": [{"charge": 1, "method": "HSE06", "net_spin_μB": 0, "structure": "One Cl lies 0.09 Å sideways from a site of S, with 1 Sn at 2.62 Å. From it, that site's other neighbours are 2 Sn at 3.01 Å.", "Bader_charges_e": ["Cl -0.71"], "one_electron_levels_in_the_gap_eV": {"HSE06": [], "r²SCAN+rVV10 with spin–orbit coupling": []}, "charge_correction_eV": 0.52, "nearest_atoms": ["Cl 0.00 0.00 1.09", "Sn 0.01 -0.58 -1.47", "Sn -2.22 2.00 1.45", "Sn 2.23 1.99 1.45", "Sn 2.00 -2.83 1.51", "Sn -1.99 -2.83 1.50", "S 1.98 -2.23 -1.00", "S -1.97 -2.23 -1.01", "S -1.96 2.18 -1.08", "S 1.97 2.17 -1.07"]}, {"charge": 0, "method": "HSE06", "net_spin_μB": 1, "structure": "One Cl lies 0.07 Å sideways from a site of S, with 1 Sn at 2.59 Å. From it, that site's other neighbours are 2 Sn at 2.94 and 3.40 Å. Of the host's atoms, these have drawn together: Sn–Sn from 3.96 to 3.19 Å. The sheet bends by 0.2 Å across the cell.", "largest_moments_μB": ["Sn 0.35", "Sn 0.21"], "Bader_charges_e": ["Cl -0.71"], "one_electron_levels_in_the_gap_eV": {"HSE06": ["1.34: up, filled, 68% on Sn, 30% on S"], "r²SCAN+rVV10 with spin–orbit coupling": []}, "nearest_atoms": ["Cl 0.00 0.00 1.19", "Sn 0.04 -0.45 -1.36", "Sn -2.10 2.02 1.56", "Sn 2.67 2.02 1.75", "Sn -1.94 -2.75 1.49", "Sn 2.06 -2.73 1.50", "S 2.15 2.28 -0.75", "S -1.87 2.29 -0.94", "S -1.94 -2.12 -1.01", "S 1.98 -2.18 -1.01", "S -3.94 0.16 1.19"], "next_states_found": [{"higher_by_eV": {"HSE06": 0.02}, "net_spin_μB": 1, "structure": "One Cl lies on a site of S, with 1 Sn at 2.61 Å. From it, that site's other neighbours are 2 Sn at 3.05 Å."}, {"higher_by_eV": {"HSE06": 0.05}, "net_spin_μB": 1, "structure": "One Cl lies 0.30 Å outwards and 0.18 Å sideways from a site of S, with 2 Sn at 2.73 Å. From it, that site's other neighbours are 1 Sn at 3.83 Å."}]}, {"charge": -1, "method": "HSE06", "net_spin_μB": 0, "structure": "One Sn lies 0.43 Å outwards and 1.11 Å sideways from a site of Sn, with 2 S at 2.60 and 2.69 Å and 1 Sn at 2.96 Å. From it, that site's other neighbours are 1 S at 3.57 Å. One Cl lies 0.09 Å outwards and 0.11 Å sideways from a site of S, with 2 Sn at 2.58 and 2.87 Å. Those two sites are 2.67 Å apart. Of the host's atoms, these have drawn together: S–Sn from 3.37 to 2.70 Å. Of the host's atoms, these have drawn apart: S–Sn from 2.66 to 3.49 Å. The sheet bends by 0.5 Å across the cell.", "Bader_charges_e": ["Sn +0.56", "Cl -0.70"], "one_electron_levels_in_the_gap_eV": {"HSE06": ["1.20: filled, 78% on Sn, 22% on S"], "r²SCAN+rVV10 with spin–orbit coupling": ["1.08 (×2): filled"]}, "charge_correction_eV": 0.5, "nearest_atoms": ["Sn 1.17 1.14 2.28", "Cl -1.63 -1.44 1.45", "S 0.60 0.81 -0.23", "Sn -1.48 -1.82 -1.10", "S 2.37 3.35 1.31", "Sn -3.70 0.54 1.75", "Sn 3.96 0.16 2.15", "S 2.62 -2.04 1.56", "Sn -3.54 -4.27 1.55", "S 0.40 -3.61 -0.80", "S -3.48 -3.50 -0.90", "Sn 0.44 -4.25 1.68", "S -3.44 0.84 -0.75", "S -1.56 3.23 1.41", "Sn -1.34 2.50 -1.01", "Sn 2.46 2.38 -1.12", "Sn 2.50 -1.92 -0.96", "S -5.53 -1.31 1.33"], "next_states_found": [{"higher_by_eV": {"HSE06": 0.05}, "net_spin_μB": 0, "structure": "One Cl lies 0.07 Å inwards and 0.32 Å sideways from a site of S, with 2 Sn at 2.58 and 2.85 Å. From it, that site's other neighbours are 1 Sn at 3.44 Å. Of the host's atoms, these have drawn together: S–Sn from 3.37 to 2.70 Å, S–Sn from 3.37 to 2.73 Å and Sn–Sn from 3.96 to 2.95 Å. Of the host's atoms, these have drawn apart: S–Sn from 2.66 to 3.58 Å and S–Sn from 2.66 to 4.01 Å. The sheet bends by 0.5 Å across the cell."}]}, {"charge": -2, "method": "HSE06", "net_spin_μB": 1, "structure": "One Sn lies 0.52 Å outwards and 1.17 Å sideways from a site of Sn, with 2 S at 2.59 and 2.68 Å and 1 Sn at 2.97 Å. From it, that site's other neighbours are 1 S at 3.70 Å. One Cl lies 0.18 Å outwards and 0.32 Å sideways from a site of S, with 1 Sn at 2.52 Å. From it, that site's other neighbours are 1 Sn at 3.45 Å. Those two sites are 2.67 Å apart. Of the host's atoms, these have drawn together: S–Sn from 3.37 to 2.71 Å and Sn–Sn from 3.96 to 3.18 Å. Of the host's atoms, these have drawn apart: S–Sn from 2.66 to 3.54 Å. The sheet bends by 0.8 Å across the cell.", "largest_moments_μB": ["Sn 0.38", "Sn 0.22", "S 0.05"], "Bader_charges_e": ["Sn +0.52", "Cl -0.70"], "one_electron_levels_in_the_gap_eV": {"HSE06": ["1.10: up, filled, 77% on Sn, 22% on S", "1.23: up, filled, 71% on Sn, 27% on S", "1.12: down, filled, 79% on Sn, 21% on S"], "r²SCAN+rVV10 with spin–orbit coupling": ["0.96: filled", "1.00: filled", "1.07: filled"]}, "charge_correction_eV": 2.05, "nearest_atoms": ["Sn 1.18 1.29 2.66", "Cl -1.60 -1.67 1.73", "S 0.52 0.87 0.19", "Sn -1.51 -1.72 -0.78", "S 2.34 3.45 1.59", "Sn 3.91 0.14 2.45", "S 2.59 -2.01 1.73", "Sn -3.59 -4.24 1.64", "Sn 0.42 -4.23 1.76", "S -3.61 0.88 -0.17", "S 0.39 -3.53 -0.70", "S -3.48 -3.48 -0.81", "Sn -4.25 0.48 2.25", "Sn -1.48 2.48 -0.58", "Sn 2.38 2.40 -0.79", "S -1.63 3.41 1.76", "Sn 2.45 -1.80 -0.78"], "next_states_found": [{"higher_by_eV": {"HSE06": 0.22}, "net_spin_μB": 1, "structure": "One Sn lies 0.40 Å outwards and 1.00 Å sideways from a site of Sn, with 2 S at 2.58 and 2.71 Å and 1 Sn at 2.96 Å. From it, that site's other neighbours are 2 S at 3.61 and 4.05 Å. One Cl lies 0.52 Å outwards and 0.57 Å sideways from a site of S, with 1 Sn at 2.57 Å. From it, that site's other neighbours are 2 Sn at 3.53 and 3.68 Å. Those two sites are 6.20 Å apart. Of the host's atoms, these have drawn together: S–Sn from 3.37 to 2.69 Å. The sheet bends by 0.5 Å across the cell."}]}], "lowest_neutral_shapes_of_the_search": [{"method": "r²SCAN+rVV10, roughly, in the small cell", "above_the_lowest_eV": 0.0, "net_spin_μB": 1, "structure": "One Cl lies 0.42 Å outwards and 0.11 Å sideways from a site of S, with 2 Sn at 2.75 Å. From it, that site's other neighbours are 1 Sn at 3.56 Å."}, {"method": "r²SCAN+rVV10, roughly, in the small cell", "above_the_lowest_eV": 0.01, "net_spin_μB": 1, "structure": "One Cl lies on a site of S, with 1 Sn at 2.58 Å. From it, that site's other neighbours are 2 Sn at 2.96 and 3.35 Å. Of the host's atoms, these have drawn together: Sn–Sn from 3.96 to 3.17 Å."}, {"method": "r²SCAN+rVV10, roughly, in the small cell", "above_the_lowest_eV": 0.06, "net_spin_μB": 1, "structure": "One Cl lies 0.10 Å inwards from a site of S, with 1 Sn at 2.58 Å. From it, that site's other neighbours are 2 Sn at 3.05 Å. Of the host's atoms, these have drawn together: S–Sn from 3.31 to 2.73 Å and S–Sn from 3.31 to 2.74 Å. Of the host's atoms, these have drawn apart: S–Sn from 2.67 to 3.19 Å and S–Sn from 2.67 to 3.20 Å."}, {"method": "r²SCAN+rVV10, roughly, in the small cell", "above_the_lowest_eV": 0.13, "net_spin_μB": 1, "structure": "One Cl lies 0.09 Å sideways from a site of S, with 1 Sn at 2.61 Å. From it, that site's other neighbours are 2 Sn at 3.04 and 3.06 Å."}], "run_times": ["r²SCAN+rVV10 single point in our DFT code (48 atoms): 20 s on 4 vCPUs (AMD EPYC).", "r²SCAN+rVV10 rough relaxations of the search, up to eight in turn, in our DFT code, 18 runs (48 atoms): 110 to 9,958 s each on 4 vCPUs (AMD EPYC, Intel Xeon).", "relaxations with a learned potential, and not DFT (48 atoms): 11 s on one shared H100.", "relaxations with the learned potential PET-MAD, and not DFT (48 atoms): 116 s on 16 vCPUs (AMD EPYC).", "r²SCAN+rVV10 single point in our DFT code, 6 runs (100 atoms): 27 to 220 s each on 16 vCPUs (AMD EPYC, Intel Xeon).", "r²SCAN+rVV10 relaxation in our DFT code, 12 runs (100 atoms): 53 to 203 s each on 16 vCPUs (AMD EPYC, Intel Xeon).", "HSE06 single point in our DFT code (100 atoms): 14 s on one H100.", "HSE06 relaxation in our DFT code, 9 runs (100 atoms): 12 to 21 s each on one H200.", "HSE06 relaxation in our DFT code, 5 runs (100 atoms): 451 to 2,343 s each on 16 vCPUs (AMD EPYC, Intel Xeon).", "HSE06 relaxation in our DFT code (100 atoms): 16 s on one H100.", "HSE06 search for a lower electronic state in our DFT code, 3 runs (100 atoms): 23 to 31 s each on one H200.", "r²SCAN+rVV10 search for a lower electronic state in our DFT code, 6 runs (100 atoms): 86 to 275 s each on 16 vCPUs (AMD EPYC, Intel Xeon).", "screened hybrid single point in our DFT code (100 atoms): 29 s on one H100.", "screened hybrid single point with a search for a lower electronic state in our DFT code, 3 runs (100 atoms): 31 to 73 s each on one H200.", "rev-vdW-DF2 single point in our DFT code (100 atoms): 29 s on 16 vCPUs (AMD EPYC).", "rev-vdW-DF2 relaxation with a search for a lower electronic state in our DFT code, 4 runs (100 atoms): 57 to 190 s each on 16 vCPUs (AMD EPYC).", "r²SCAN+rVV10 spin–orbit single point in our DFT code (100 atoms): 15 s on one H200.", "r²SCAN+rVV10 spin–orbit single point with a search for a lower electronic state in our DFT code, 3 runs (100 atoms): 10 to 22 s each on one H200.", "HSE06 search for a lower electronic state in our DFT code, 2 runs (100 atoms): 1,733 to 1,840 s each on 16 vCPUs (AMD EPYC, Intel Xeon).", "HSE06 search for a lower electronic state in our DFT code (100 atoms): 920 s on 32 vCPUs (AMD EPYC 9755).", "screened hybrid single point with a search for a lower electronic state in our DFT code (100 atoms): 88 s on one H100.", "r²SCAN+rVV10 spin–orbit single point with a search for a lower electronic state in our DFT code (100 atoms): 26 s on one H100."]}